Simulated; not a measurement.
{"molecule": "Nb(tBu)F4", "what": "How (tert-butyl)tetrafluoroniobium ionises, takes up an electron and breaks into ions, in the gas", "formula": "C4H9F4Nb", "ligands": {"tBu": "tert-butyl"}, "about": "Each species is calculated as one molecule in vacuum, in its lowest form found. Molecules are chosen to fill series, and some have never been made.", "series": ["The ions of NbF4X, in the gas", "Ions by the loss of X from NbF4X, in the gas", "Ions by the loss of F from NbF4X, in the gas"], "method": {"program": "PySCF 2.15.1, with density fitting. Our own code converges most of its orbitals, by direct minimisation, moves the atoms, and does some of its sums in a faster order.", "structures": "Relaxed in ωB97X-D3(BJ) and def2-TZVP (def2-SVP on C and H past 12 atoms), with core potentials beyond Kr, and with diffuse s and p functions for an anion. Differences of its forces gave the harmonic vibrations. Hirshfeld's charges and spins rest on spherical, spin-restricted Hartree–Fock atoms in their ground configurations, with fractional fillings.", "search": "A neutral's shapes, conformers and spins were searched with the learned potential OrbMol-v2, and then with DFT. Each ion was relaxed in its likely spins, first in def2-SVP, from the neutral's structure, from forms that the potential proposed and, with up to 8 atoms, from stretched and bent ones. It's the lowest form that any start reached, even if its bonds changed. Other isomers weren't searched for, and may lie lower.", "energies": "Differences of single points on those structures, with all electrons and scalar relativity (X2C), in x2c-TZVPPall with diffuse s, p and d functions (on H, x2c-TZVPall with a diffuse s). Each electronic state is the lowest found in ωB97X-D3(BJ), and the other methods start from it. Open shells are unrestricted, and so is a singlet where that was found to lower it. The main method is ωB97M-V, whose VV10 term is added after convergence, and B2GP-PLYP is a double hybrid. Each species has the spin that is lowest in ωB97M-V, unless all three other functionals put another lower. PBE0, and r²SCAN more so, tend to spread a hole or an extra electron too widely, which makes such ions too stable. An anion counts only if it holds its electron, in ωB97M-V and at its own structure, since the energy of one that doesn't depends on the basis.", "shared_terms": "Every method's value includes the same spin–orbit shift, from two-component X2C with Boettger's screening, in a split-valence basis, with 30% exact and 70% non-collinear Slater exchange, whose spin part is scaled where a transition metal's spin would otherwise change. In tests that scaling itself lowered a state by up to 0.14 eV (2% of an ionisation energy), and which states had it isn't recorded. The shift can also miss much of a degenerate level's lowering, which matters most in small radicals of heavy metals. Adiabatic values and thresholds are for 0 K, with the same unscaled zero-point energies. Vertical ones have none. An affinity is positive where the anion lies below the neutral.", "neutrals_whose_search_was_refined_in_PBE0-D3(BJ)_in_dft": ["Nb(tBu)F4", "NbF4", "tBu"]}, "checks_against_measurements": ["On 24 measured vertical ionisation energies of transition metals' compounds (d⁰ and d¹⁰ halides and oxides, metallocenes and two carbonyls), ωB97M-V is off by a mean of 0.22 eV (2.3%), which passes the limit of 5% that was set beforehand, as do its trends. It had no case like this one, so this counts as unchecked.", "On 23 measured adiabatic ionisation energies of transition metals' compounds (small oxides, carbonyls, Cp compounds and three monofluorides), ωB97M-V is off by a mean of 0.22 eV (2.9%), which passes the limit of 5% that was set beforehand, as do its trends. It had no case like this one, so this counts as unchecked.", "On 36 measured adiabatic electron affinities of transition metals' compounds (mostly oxides and carbonyls, with only two halides), ωB97M-V is off by a mean of 0.20 eV (9.8%), which passes the limit of 12% that was set beforehand, as do its trends. It had no case like this one, so this counts as unchecked.", "On 14 measured vertical detachment energies (two thirds of them of metal halides' closed-shell anions), ωB97M-V is off by a mean of 0.13 eV (2.7%), but that is too few to judge. It gave no value for 1 more. Its mean signed error is -2.0%, and its largest is 0.22 eV. Its differences between related molecules are 17% off, and 5 of the 5 that are clearly not zero have the right sign. The other methods' mean errors are PBE0-D3(BJ) 11.1% on 14, r²SCAN-D4 15.0% on 14, B2GP-PLYP-D3(BJ) 5.4% on 14, CCSD(T) 1.2% on 14.", "On 16 measured thresholds of dissociative ionisation (of halomethanes, three hydrides and three carbonyls), ωB97M-V is off by a mean of 0.25 eV (2.1%), which passes the limit of 3% that was set beforehand, as do its trends. It had no case like this one, so this counts as unchecked.", "Vertical affinities and the other thresholds have no check of their own."], "check_of_the_search": "120 of these molecules, of up to 25 atoms, were drawn at random and calculated again from other starts, with twice the search. Of 63 main-group ones, 59 kept their ionisation energies and adiabatic affinity within 0.05 eV (about 0.5% of an ionisation energy), and in 1 a value changed by over 0.2 eV or only one search found the ion. Of 57 with a transition metal, 54 kept their ionisation energies and adiabatic affinity within 0.05 eV (about 0.5% of an ionisation energy), and in none a value changed by over 0.2 eV or only one search found the ion.", "check_in_a_second_code": "Psi4 1.11 repeated ωB97M-V's single points for 56 small molecules drawn at random, from its own first guess and with no search for the electronic state. Of 99 adiabatic ionisation energies and affinities, 88 agree within 0.02 eV (about 0.2% of an ionisation energy, or 1% of an affinity), and 9 differ by over 0.1 eV. In 8 of those Psi4's total energies are the higher, as they would be if it stopped in a higher state. The median difference is 0.3 meV. ", "doubts": ["Some of these results are doubtful; see the notes after them."], "ionisation": {"vertical_ionisation_energy": {"eV": {"ωB97M-V": 9.98, "PBE0-D3(BJ)": 9.82, "r²SCAN-D4": 9.58, "B2GP-PLYP-D3(BJ)": 9.98}, "agreement": "They agree on its sign, and span 0.40 eV (4% of ωB97M-V's).", "of_which_eV": {"spin–orbit": 0.0}}, "adiabatic_ionisation_energy": {"eV": {"ωB97M-V": 8.7, "PBE0-D3(BJ)": 8.55, "r²SCAN-D4": 8.4, "B2GP-PLYP-D3(BJ)": 8.72}, "agreement": "They agree on its sign, and span 0.32 eV (4% of ωB97M-V's).", "of_which_eV": {"zero-point": -0.04, "spin–orbit": 0.0}}, "the_ion's_relaxation_from_the_neutral's_structure_in_ωB97M-V_eV": -1.24, "the_orbital_that_is_emptied_in_ωB97M-V": {"percent_on": {"C 2p": 49, "Nb 4d": 22, "H 1s": 16, "F 2p": 6}, "rms_radius_Å": 1.9, "without_that_electron_it_is_a": "doublet"}}, "attachment": {"vertical_electron_affinity": {"eV": {"ωB97M-V": 1.12, "PBE0-D3(BJ)": 1.03, "r²SCAN-D4": 0.78, "B2GP-PLYP-D3(BJ)": 0.99}, "agreement": "They agree on its sign, and span 0.34 eV (30% of ωB97M-V's).", "of_which_eV": {"spin–orbit": 0.0}}, "adiabatic_electron_affinity": {"eV": {"ωB97M-V": 1.73, "PBE0-D3(BJ)": 1.58, "r²SCAN-D4": 1.38, "B2GP-PLYP-D3(BJ)": 1.6}, "agreement": "They agree on its sign, and span 0.35 eV (20% of ωB97M-V's).", "of_which_eV": {"zero-point": 0.07, "spin–orbit": 0.0}}, "anion's_vertical_detachment_energy": {"eV": {"ωB97M-V": 2.2, "PBE0-D3(BJ)": 2.08, "r²SCAN-D4": 1.78, "B2GP-PLYP-D3(BJ)": 2.05}, "agreement": "They agree on its sign, and span 0.42 eV (19% of ωB97M-V's).", "of_which_eV": {"spin–orbit": 0.0}}, "the_ion's_relaxation_from_the_neutral's_structure_in_ωB97M-V_eV": -0.54, "the_extra_electron's_orbital_in_the_relaxed_anion_in_ωB97M-V": {"percent_on": {"Nb 4d": 76, "F 2p": 15, "beyond the free atoms' filled and partly filled shells": 7}, "rms_radius_Å": 1.3, "without_that_electron_it_is_a": "singlet"}}, "breaking": {"a_threshold_is": "The least energy that an electron has to bring, for two parts at rest in their lowest forms. An ion can appear later than that, since no barrier or rate of breaking is calculated, and attachment happens only at the molecule's resonances, which aren't calculated either. A negative threshold means that the step gives out energy. To break a bond into neutrals or an ion pair, an electron usually has to excite the molecule first, which can take several eV more than the energy given. Only the breaks that are listed were calculated, and another, such as one within a ligand or the loss of H2 or HX, may need less.", "breaks": [{"parts": [{"species": "NbF4", "name": "niobium tetrafluoride", "spins": {"NbF4": "doublet", "NbF4⁺": "singlet", "NbF4⁻": "singlet"}, "in_ωB97M-V_eV": {"adiabatic ionisation energy": 8.25, "adiabatic electron affinity": 1.66}}, {"species": "tBu", "name": "tert-butyl radical", "spins": {"tBu": "doublet", "tBu⁺": "singlet", "tBu⁻": "singlet"}, "in_ωB97M-V_eV": {"adiabatic ionisation energy": 6.61, "adiabatic electron affinity": -0.14}}], "thresholds": [{"bond dissociation energy at 0 K": "Nb(tBu)F4 → NbF4 + tBu", "eV": {"ωB97M-V": 1.96, "PBE0-D3(BJ)": 1.89, "r²SCAN-D4": 1.96, "B2GP-PLYP-D3(BJ)": 2.11}, "agreement": "They agree on its sign, and span 0.22 eV (11% of ωB97M-V's).", "of_which_eV": {"zero-point": -0.15, "spin–orbit": 0.0}}, {"dissociative ionisation": "e⁻ + Nb(tBu)F4 → NbF4⁺ + tBu + 2 e⁻", "eV": {"ωB97M-V": 10.21, "PBE0-D3(BJ)": 10.07, "r²SCAN-D4": 9.96, "B2GP-PLYP-D3(BJ)": 10.28}, "agreement": "They agree on its sign, and span 0.32 eV (3% of ωB97M-V's).", "of_which_eV": {"zero-point": -0.1, "spin–orbit": 0.0}, "dissociation_energy_of_Nb(tBu)F4⁺_into_these_in_ωB97M-V_eV": 1.51}, {"dissociative ionisation": "e⁻ + Nb(tBu)F4 → NbF4 + tBu⁺ + 2 e⁻", "eV": {"ωB97M-V": 8.58, "PBE0-D3(BJ)": 8.63, "r²SCAN-D4": 8.74, "B2GP-PLYP-D3(BJ)": 8.82}, "agreement": "They agree on its sign, and span 0.24 eV (3% of ωB97M-V's).", "of_which_eV": {"zero-point": -0.14, "spin–orbit": 0.0}, "dissociation_energy_of_Nb(tBu)F4⁺_into_these_in_ωB97M-V_eV": -0.12}, {"dissociative attachment": "e⁻ + Nb(tBu)F4 → NbF4⁻ + tBu", "eV": {"ωB97M-V": 0.3, "PBE0-D3(BJ)": 0.52, "r²SCAN-D4": 0.64, "B2GP-PLYP-D3(BJ)": 0.52}, "agreement": "They agree on its sign, and span 0.34 eV (113% of ωB97M-V's).", "of_which_eV": {"zero-point": -0.18, "spin–orbit": 0.0}, "dissociation_energy_of_Nb(tBu)F4⁻_into_these_in_ωB97M-V_eV": 2.03}, {"dissociative attachment": "e⁻ + Nb(tBu)F4 → NbF4 + tBu⁻", "eV": {"ωB97M-V": 2.1, "PBE0-D3(BJ)": 2.13, "r²SCAN-D4": 2.19, "B2GP-PLYP-D3(BJ)": 2.25}, "agreement": "They agree on its sign, and span 0.15 eV (7% of ωB97M-V's).", "of_which_eV": {"zero-point": -0.21, "spin–orbit": 0.0}, "dissociation_energy_of_Nb(tBu)F4⁻_into_these_in_ωB97M-V_eV": 3.83}, {"ion pair": "e⁻ + Nb(tBu)F4 → NbF4⁻ + tBu⁺ + e⁻", "eV": {"ωB97M-V": 6.92, "PBE0-D3(BJ)": 7.27, "r²SCAN-D4": 7.42, "B2GP-PLYP-D3(BJ)": 7.24}, "agreement": "They agree on its sign, and span 0.50 eV (7% of ωB97M-V's).", "of_which_eV": {"zero-point": -0.17, "spin–orbit": 0.0}}]}, {"parts": [{"species": "Nb(tBu)F3", "name": "(tert-butyl)trifluoroniobium", "spins": {"Nb(tBu)F3": "doublet", "Nb(tBu)F3⁺": "singlet", "Nb(tBu)F3⁻": "singlet"}, "in_ωB97M-V_eV": {"adiabatic ionisation energy": 7.0, "adiabatic electron affinity": 0.99}}, {"species": "F", "name": "fluorine atom", "spins": {"F": "doublet", "F⁺": "triplet", "F⁻": "singlet"}, "in_ωB97M-V_eV": {"adiabatic ionisation energy": 17.43, "adiabatic electron affinity": 3.34}}], "thresholds": [{"bond dissociation energy at 0 K": "Nb(tBu)F4 → Nb(tBu)F3 + F", "eV": {"ωB97M-V": 5.29, "PBE0-D3(BJ)": 5.2, "r²SCAN-D4": 5.54, "B2GP-PLYP-D3(BJ)": 5.35}, "agreement": "They agree on its sign, and span 0.34 eV (6% of ωB97M-V's).", "of_which_eV": {"zero-point": -0.11, "spin–orbit": 0.0}}, {"dissociative ionisation": "e⁻ + Nb(tBu)F4 → Nb(tBu)F3⁺ + F + 2 e⁻", "eV": {"ωB97M-V": 12.29, "PBE0-D3(BJ)": 12.11, "r²SCAN-D4": 12.3, "B2GP-PLYP-D3(BJ)": 12.28}, "agreement": "They agree on its sign, and span 0.19 eV (2% of ωB97M-V's).", "of_which_eV": {"zero-point": -0.09, "spin–orbit": 0.0}, "dissociation_energy_of_Nb(tBu)F4⁺_into_these_in_ωB97M-V_eV": 3.59}, {"dissociative ionisation": "e⁻ + Nb(tBu)F4 → Nb(tBu)F3 + F⁺ + 2 e⁻", "eV": {"ωB97M-V": 22.72, "PBE0-D3(BJ)": 22.63, "r²SCAN-D4": 23.06, "B2GP-PLYP-D3(BJ)": 22.72}, "agreement": "They agree on its sign, and span 0.43 eV (2% of ωB97M-V's).", "of_which_eV": {"zero-point": -0.11, "spin–orbit": 0.0}, "dissociation_energy_of_Nb(tBu)F4⁺_into_these_in_ωB97M-V_eV": 14.02}, {"dissociative attachment": "e⁻ + Nb(tBu)F4 → Nb(tBu)F3⁻ + F", "eV": {"ωB97M-V": 4.3, "PBE0-D3(BJ)": 4.48, "r²SCAN-D4": 4.76, "B2GP-PLYP-D3(BJ)": 4.48}, "agreement": "They agree on its sign, and span 0.46 eV (11% of ωB97M-V's).", "of_which_eV": {"zero-point": -0.15, "spin–orbit": -0.01}, "dissociation_energy_of_Nb(tBu)F4⁻_into_these_in_ωB97M-V_eV": 6.03}, {"dissociative attachment": "e⁻ + Nb(tBu)F4 → Nb(tBu)F3 + F⁻", "eV": {"ωB97M-V": 1.95, "PBE0-D3(BJ)": 1.98, "r²SCAN-D4": 2.25, "B2GP-PLYP-D3(BJ)": 2.0}, "agreement": "They agree on its sign, and span 0.30 eV (15% of ωB97M-V's).", "of_which_eV": {"zero-point": -0.11, "spin–orbit": 0.0}, "dissociation_energy_of_Nb(tBu)F4⁻_into_these_in_ωB97M-V_eV": 3.68}, {"ion pair": "e⁻ + Nb(tBu)F4 → Nb(tBu)F3⁺ + F⁻ + e⁻", "eV": {"ωB97M-V": 8.95, "PBE0-D3(BJ)": 8.89, "r²SCAN-D4": 9.01, "B2GP-PLYP-D3(BJ)": 8.92}, "agreement": "They agree on its sign, and span 0.12 eV (1% of ωB97M-V's).", "of_which_eV": {"zero-point": -0.09, "spin–orbit": 0.0}}]}], "notes": ["In ωB97M-V the lowest dissociative ionisation here is e⁻ + Nb(tBu)F4 → NbF4 + tBu⁺ + 2 e⁻, at 8.58 eV. It's the lowest in the other methods too.", "In ωB97M-V the form found of Nb(tBu)F4⁺ lies 0.12 eV above NbF4 and tBu⁺, so it's at best metastable, and a loose complex of those would be lower.", "In ωB97M-V the lowest dissociative attachment here is e⁻ + Nb(tBu)F4 → NbF4⁻ + tBu, at 0.30 eV. It's the lowest in the other methods too."]}, "structures": [{"species": "Nb(tBu)F4", "spin": "singlet", "in_ωB97X-D3(BJ)": {"parts": [{"part": "Nb", "count": 1, "Hirshfeld_charge_e": 1.01}, {"part": "tBu", "count": 1, "distances_Å": {"Nb–C": 2.13}, "Hirshfeld_charge_e": -0.01}, {"part": "F", "count": 2, "distances_Å": {"Nb–F": 1.877}, "Hirshfeld_charge_e": -0.26}, {"part": "F", "count": 2, "distances_Å": {"Nb–F": 1.852}, "Hirshfeld_charge_e": -0.24}], "angles_degrees": {"C–Nb–F": [89, 91, 114, 115], "F–Nb–F": [89, 91, 131, 178]}, "zero_point_energy_eV": 3.562, "atoms_Å": "Nb 0.000 0.000 0.000; C -0.067 -0.318 -2.881; C -1.053 -0.627 -1.742; C -2.373 0.129 -1.931; C -1.318 -2.135 -1.611; H 0.892 -0.845 -2.759; H 0.136 0.762 -2.971; H -0.505 -0.647 -3.839; H -2.216 1.210 -2.051; H -3.056 -0.019 -1.080; H -2.879 -0.251 -2.836; H -1.911 -2.373 -0.712; H -0.388 -2.719 -1.573; H -1.903 -2.474 -2.484; F -1.091 1.518 0.168; F -0.681 -0.689 1.578; F 1.147 -1.477 -0.185; F 1.447 1.122 -0.304"}}, {"species": "Nb(tBu)F4⁺", "spin": "doublet", "⟨S²⟩_in_ωB97M-V": 0.75, "starts_relaxed": {"by the learned potential": 24, "by DFT": 3}, "in_ωB97X-D3(BJ)": {"parts": [{"part": "Nb", "count": 1, "Hirshfeld_charge_e": 1.24, "Hirshfeld_spin": 0.17}, {"part": "tBu", "count": 1, "distances_Å": {"Nb–C": 2.55}, "Hirshfeld_charge_e": 0.37, "Hirshfeld_spin": 0.77}, {"part": "F", "count": 3, "distances_Å": {"Nb–F": 1.808}, "Hirshfeld_charge_e": -0.15, "Hirshfeld_spin": 0.01}, {"part": "F", "count": 1, "distances_Å": {"Nb–F": 1.814}, "Hirshfeld_charge_e": -0.16, "Hirshfeld_spin": 0.04}], "angles_degrees": {"C–Nb–F": [82, 83, 179], "F–Nb–F": [97, 98, 118, 119]}, "zero_point_energy_eV": 3.525, "atoms_Å": "Nb 0.000 0.000 0.000; C -0.768 -0.435 -3.055; C -1.679 -0.055 -1.918; C -2.165 1.369 -1.881; C -2.627 -1.112 -1.420; H 0.018 0.310 -3.252; H -1.394 -0.469 -3.969; H -0.329 -1.437 -2.943; H -1.377 2.105 -2.105; H -2.680 1.630 -0.945; H -2.920 1.470 -2.687; H -3.412 -1.228 -2.195; H -2.158 -2.101 -1.310; H -3.149 -0.827 -0.494; F -1.462 0.449 0.964; F 1.198 0.011 1.363; F 0.778 1.279 -1.013; F 0.224 -1.731 -0.473"}}, {"species": "Nb(tBu)F4⁻", "spin": "doublet", "⟨S²⟩_in_ωB97M-V": 0.75, "starts_relaxed": {"by the learned potential": 24, "by DFT": 3}, "in_ωB97X-D3(BJ)": {"parts": [{"part": "Nb", "count": 1, "Hirshfeld_charge_e": 0.75, "Hirshfeld_spin": 0.83}, {"part": "tBu", "count": 1, "distances_Å": {"Nb–C": 2.188}, "Hirshfeld_charge_e": -0.35, "Hirshfeld_spin": 0.04}, {"part": "F", "count": 2, "distances_Å": {"Nb–F": 1.994}, "Hirshfeld_charge_e": -0.38, "Hirshfeld_spin": 0.06}, {"part": "F", "count": 2, "distances_Å": {"Nb–F": 1.905}, "Hirshfeld_charge_e": -0.32, "Hirshfeld_spin": 0.01}], "angles_degrees": {"C–Nb–F": [90, 93, 108, 111], "F–Nb–F": [89, 90, 141, 177]}, "zero_point_energy_eV": 3.488, "atoms_Å": "Nb 0.000 0.000 0.000; C -0.143 -0.394 -2.947; C -1.101 -0.655 -1.774; C -2.412 0.104 -1.993; C -1.381 -2.159 -1.666; H 0.812 -0.927 -2.814; H 0.084 0.680 -3.059; H -0.594 -0.737 -3.903; H -2.243 1.189 -2.074; H -3.109 -0.045 -1.151; H -2.921 -0.241 -2.919; H -2.048 -2.386 -0.816; H -0.450 -2.730 -1.519; H -1.880 -2.534 -2.586; F -1.195 1.568 0.296; F -0.765 -0.855 1.521; F 1.279 -1.520 -0.229; F 1.401 1.200 -0.485"}}], "notes_on_the_results": {"doubts": ["ωB97M-V lies 0.32 eV outside the other functionals' range for e⁻ + Nb(tBu)F4 → NbF4⁻ + tBu⁺ + e⁻, so the main value is unsure. In smaller compounds of transition metals where it did so, CCSD(T) usually lay towards the others.", "The methods disagree on the spin of Nb(tBu)F3⁻: the triplet is lower in PBE0-D3(BJ), by up to 0.17 eV. The relaxed Nb(tBu)F3⁻ is taken as the singlet in every method."]}, "run_times": ["ωB97X-D3(BJ) relaxations of a neutral species, with its vibrations, and its single points in four functionals and with spin–orbit coupling, and its ions at that structure, its Hartree–Fock orbitals and its dipole in small fields, in PySCF, 2 runs (17 to 18 atoms): 1,265 to 1,840 s each on 8 vCPUs (AMD EPYC, Intel Xeon).", "search over the ions' shapes, conformers and spins, with the learned potential OrbMol-v2, 4 runs (5 to 18 atoms): 22 to 96 s each on 4 vCPUs (AMD EPYC, Intel Xeon).", "ωB97X-D3(BJ) relaxations of a cation, with its vibrations, and its single points in four functionals and with spin–orbit coupling, in PySCF, 2 runs (17 to 18 atoms): 1,139 to 1,738 s each on 8 vCPUs (AMD EPYC).", "ωB97X-D3(BJ) relaxations of an anion, with its vibrations, and its single points in four functionals and with spin–orbit coupling, in PySCF, 2 runs (17 to 18 atoms): 1,865 to 2,207 s each on 8 vCPUs (AMD EPYC, Intel Xeon).", "ωB97X-D3(BJ) relaxations of a neutral species, with its vibrations, and its single points in four functionals and with spin–orbit coupling, and its ions at that structure, its Hartree–Fock orbitals and its dipole in small fields, in PySCF, 3 runs (1 to 13 atoms): 14 to 606 s each on 4 vCPUs (AMD EPYC).", "ωB97X-D3(BJ) relaxations of a cation, with its vibrations, and its single points in four functionals and with spin–orbit coupling, in PySCF, 3 runs (1 to 13 atoms): 10 to 274 s each on 4 vCPUs (AMD EPYC).", "ωB97X-D3(BJ) relaxations of an anion, with its vibrations, and its single points in four functionals and with spin–orbit coupling, in PySCF, 3 runs (1 to 13 atoms): 13 to 918 s each on 4 vCPUs (AMD EPYC).", "search over shapes, conformers and spins, with the learned potential OrbMol-v2 (17 atoms): 33 s on 4 vCPUs (AMD EPYC)."]}